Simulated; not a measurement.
{"formula": "Li2NbS3", "space_group": "P-1", "property": "refractive index and optical absorption", "method": {"name": "r²SCAN by independent particles, moved to HSE06's gap, without excitons, local fields, phonons or spin–orbit coupling", "program": "dft", "known_error": "In our tests on 54 crystals with direct gaps over 1.2 eV, it missed the refractive index measured below the gap by 3% on average, while Abbe numbers were about a quarter too high, and absorption near the edge was often only half the measured."}, "notes": ["The onsets share the error of HSE06's gap. In our tests on 150 semiconductors to which it gave 1 to 4 eV, HSE06 missed the measured gap by 0.3 eV on average, and was up to about 1 eV too narrow in ionic ones.", "Coordinates of k are in the reciprocal axes of the conventional cell."], "caution": "Some of these results are doubtful; see the notes after them.", "values": {"refractive_index_at_long_wavelengths": 2.93, "electronic_permittivity": 8.58, "refractive_index_at_589_nm": 2.91, "refractive_index_at_589_nm_by_polarisation": {"at 27° from b": 2.6, "at 31° from c": 2.81, "at 59° from c": 3.29}, "birefringence_at_long_wavelengths": 0.396, "birefringence_at_589_nm": 0.689, "abbe_number": null, "onset_of_direct_absorption_at_1_per_μm_eV": 1.23, "onset_above_band_gap_eV": 0.16, "onset_of_direct_absorption_at_10_per_μm_eV": 1.74, "direct_absorption_at_589_nm_per_μm": 2.0, "efficiency_of_an_ideal_solar_cell_0.5_μm_thick_by_direct_absorption_percent": 26.6}, "structure": {"cell": {"a": 6.174, "b": 6.176, "c": 6.456, "alpha": 81.76, "beta": 70.64, "gamma": 60.64}, "sites": [["Li", "1a", 0, 0, 0], ["Li", "1f", 0.5, 0, 0.5], ["Li", "2i", 0.135, 0.6852, 0.4989], ["Nb", "2i", 0.3594, 0.3606, 0.0013], ["S", "2i", 0.0732, 0.3523, 0.7714], ["S", "2i", 0.2761, 0.9968, 0.2288], ["S", "2i", 0.4254, 0.6594, 0.7408]], "relaxed_in": "r²SCAN", "starting_structure": "a calculated one from the Materials Project"}, "ground_state": {"method": "r²SCAN", "program": "dft", "energy_above_hull_meV_per_atom": 44, "magnetic_order": "none"}, "notes_on_the_results": {"notes": ["Every transition is moved up by 0.62 eV, which makes the least direct gap 1.19 eV, as in HSE06. The band gap in HSE06 is 1.07 eV, and without phonons nothing is absorbed between the two.", "The transition across r²SCAN's least direct gap, at a point near k = (0.22, −0.3, 0.22), is weak: its Kane energy 2|p|²/m is 0.04 eV, as a mean over polarisations. The first transition at that point whose mean Kane energy is 1 eV or more lies 2.04 eV higher.", "Some polarisation reaches 1 per μm at 1.20 eV, and at 1.32 eV all of them do, a spread of 0.12 eV. The first polarisation lies at 42° from b and the last at 24° from c, 87° apart.", "Up to 8 eV, the mean ε₂, smoothed by 0.1 eV, has peaks of 3.8 at 1.8 eV, 13 at 3.5 eV and 8.9 at 5.8 eV.", "Light of 589 nm lies above the direct gap, so the index there is the real part of a complex one, which we haven't tested and which can change fast with the wavelength. The mean index rises by 0.6521 from 656 to 486 nm, for an Abbe number of 3.0, which doesn't count, since the crystal absorbs at or near those wavelengths.", "Sunlight (AM1.5G) offers 44.8 mA/cm² above the band gap of 1.07 eV, of which a film 500 nm thick on a mirror, with no reflection at its front, absorbs 37.3 by direct transitions. With only the radiative loss of a perfect absorber with that gap, a film's efficiency would be 26.6%. That is as uncertain as the absorption near the edge.", "The shift exceeds the gap that it corrects, so the strength of the absorption near the edge is uncertain.", "The remaining notes are on the crystal's structure and ground state.", "In r²SCAN, a gap as narrow as this crystal's is often half the real one, or less."]}, "run_times": {"this_property": ["HSE06 single point with band energies (12 atoms, 100 k-points, bands at 8 k-points): 39 s on 16 vCPUs (Intel Xeon).", "r²SCAN single point with independent-particle optics (12 atoms, 180 k-points, 89 bands, k·p interpolation between the k-points): 34 s on 16 vCPUs (Intel Xeon).", "r²SCAN single point with independent-particle optics (12 atoms, 180 k-points, 1 k-point for the optics, 27 empty bands): 15 s on 16 vCPUs (Intel Xeon).", "Together these used 23 vCPU-minutes."]}}